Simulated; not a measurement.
{"property": "capture of carriers at a defect's level", "host": "zinc-blende GaAs", "formula": "GaAs", "space_group": "F-43m", "defect": "N on a site of As next to a vacancy of Ga", "symbol": "N_As–v_Ga", "level": "(-2/-3)", "series": ["Capture at the levels of N_As–v_Ga in zinc-blende GaAs", "Capture at the (-2/-3) level of N_As in zinc-blende GaAs, alone and with a neighbouring defect", "Capture at the (-2/-3) level of v_Ga in zinc-blende GaAs, alone and with a neighbouring defect"], "method": "Every value is calculated by DFT, and not measured, in our plane-wave PAW DFT code. Each is under its method's name: the screened hybrid HSE06; DD-r²SCAN, which is r²SCAN with a share of 1/ε∞ = 0.086 of unscreened exact exchange; the middle-range hybrid HISS; or plain r²SCAN, whose gap is too narrow. The cell has 216 sites, on r²SCAN's lattice, with one mean-value k-point and smooth cutoffs centred on 480 eV (HSE06 and HISS) and 510 eV (DD-r²SCAN and r²SCAN). The defect's runs and the band edges take large frozen cores for As. Each charge's start came from a search of many sites, shapes and spins in r²SCAN and HSE06, on an earlier build. HSE06 relaxed those starts. To find two states that a downhill path joins, one charge's structure is then given the other charge and relaxed. Each method relaxed both states at those spins, and followed each along the line through the minima, with closed shells kept unpolarised. Lower electronic states were searched for at both minima's structures, and not at the other points. The points take a looser SCF tolerance than the default, which moved a test's energy by under 0.2 meV. Where the carrier leaves its orbital on the defect, the difference of the two curves is extended as a straight line. Levels have Kumagai and Oba's correction (Phys. Rev. B 89, 195205), and count from that method's own band edges. The ions beyond the cell are added, as a second vibration that a point charge displaces, to the relaxation energies, Huang–Rhys factors, light, barriers and cross-sections. Cross-sections follow Alkauskas, Yan and Van de Walle (Phys. Rev. B 90, 075202), on each method's anharmonic curves. All take HSE06's electron–phonon coupling with the bands within 26 meV of the edge, uncorrected for the cell's charge, and a point charge's Sommerfeld factor at HSE06's harmonic mean mass. That analysis is by our own code. There is no spin–orbit coupling, dispersion term, vibrational entropy or narrowing of the gap by vibrations.", "lab_check": {"result": "This kind missed most of the marks that were set before it was compared with measurements. Only its levels passed. The figures are HSE06's, mostly for Si, Ge and GaN, and no gate oxide or silicon nitride was checked.", "levels": "Passed in HSE06 and DD-r²SCAN, and missed in the other two. 55 of 57 were found, and missed by 0.13 eV on average (10% of the gap), and by up to 0.67. DD-r²SCAN's missed by 0.13, HISS's by 0.18 and r²SCAN's by 0.28. Differences within a host missed by 0.14 eV, which is 90% of their mean size, though those over 0.2 eV had the right sign in 93% of pairs. The only three in oxides (Ga₂O₃ and ZnO) were all about 0.4 eV too shallow (34 to 71% of their depth). HSE06's gaps of GaN and AlN are 8% too narrow, and the other hybrids' 5 to 16% too wide. Oxides' gaps may be further off.", "relaxation_energies": "Missed. 20 were too large by 0.17 eV on average (53% of the measured mean), as an offset and not a factor, and the other hybrids' were larger still. In GaN about 0.07 eV of that comes from how the measured ones are defined. Changes within a host were good to 28%, and those over 0.1 eV had the right sign in 96% of pairs. Ten phonon energies were 37% too low, largely as they leave out the ions beyond the cell.", "light": "Missed. All 16 energies were too low, by 0.45 eV on average (17%; DD-r²SCAN's missed by 12% and HISS's by 11%) and by up to 1.3 in ZnO, though changes over 0.2 eV within a host all had the right sign. Ten widths in GaN were within 11% on average, but their order was unreliable.", "cross_sections": "Missed badly. 30 of 44 got a value. The 16 that release under three times their relaxation energy were off by a median factor of 10, and by up to 10⁵. The other 14 were off by a median factor of about 6,000, and by up to 10¹⁰ or more, nearly all too low, as were all 7 at attractive centres.", "barriers": "Missed. The cross-sections' own had a value for only 11, which missed by 0.02 eV on average, or as much as their size. Of the 16 classical barriers on the curves, 8 were under 0.1 eV, and the rest were 0.12 to 2.3 eV. So a high barrier or a small cross-section here doesn't show that the real capture is slow."}, "known_error": "A random sample, of 69 levels of 25 defects, was repeated in HSE06 in a cell about twice as large, at one k-point. In gaps over 2 eV the levels moved by 0.3% of the gap on average, the relaxation energies by 1.5% of their mean and the barriers by 5% of theirs. In narrower gaps those were 1.3%, 7% and 27%, the last mostly in a few cases. Cross-sections typically moved under twofold, but at worst by over 10⁵ (in Ge). By the later, fuller set of those repeats, about one in nine distances between the minima, and one in seven Huang–Rhys factors, moved by 10% or more. Searching 26 crossings in all coordinates changed their barriers by about 20% of their mean, and lowered 5 by over 0.1 eV. In a small cell, VASP's HSE06 repeated 172 sums of the two relaxation energies to 0.3% of their mean in the wider gaps, and to 0.5% in the narrower. In one more it ended in another electronic state, and was 55% higher. A barrier that rests on an extended curve is rough. Searching 61 defects again, with three times the random moves, found a lower state at 7 of their 183 stable charges (4%).", "definitions": "Q is the mass-weighted distance along the straight line from the higher charge's minimum (x = 0) to the lower's (x = 1). A charge's relaxation energy is its energy at the other's structure above its own minimum. Its phonon energy is from the cell's curvature along Q about that minimum, and its Huang–Rhys factor counts the phonons in its relaxation. A barrier on the curves is the least classical energy at which the two states meet, with the carrier at its band's edge. Tunnelling or a crossing off the line can make a real activation energy far lower, and a repulsive centre's field adds to it. Marcus's is (released − λ)²/4λ, for the mean relaxation energy λ, where the two are within twofold. A capture is inverted if it releases more than the final charge's relaxation energy. Light's energies are vertical ones, between the level and that band's edge. They're given where they lie in the gap and both charges keep the carrier on the defect, and don't show that it glows. A width is at half height, for a Gaussian. It takes one vibration along the line for all those in the cell, and so is narrower than they would give wherever soft and stiff ones both take part. A cross-section is for direct capture by many phonons alone, into one final structure, and is the coefficient over √(3kT/m), with the density-of-states mass. It leaves out capture through excited or hydrogen-like states, other vibrations, Auger capture and light, so a real one can be far larger. The carrier is taken to be in its band, though many oxides trap holes by themselves. A host's atom between the sites, with an empty site beside it, has sometimes just swung aside by about 1 Å, with its bonds whole. A small v is a vacancy.", "notes_with_values_in_HSE06_unless_they_name_another_method": ["Some of these results are doubtful; see the notes after them."], "band_gap_eV": {"HSE06": 1.35, "DD-r²SCAN": 1.35, "HISS": 1.72, "r²SCAN": 0.96}, "level_above_valence_band_eV": {"HSE06": 0.68, "DD-r²SCAN": 0.7, "HISS": 0.89, "r²SCAN": 0.53}, "distance_between_the_minima_u½Å": {"HSE06": 3.32, "DD-r²SCAN": 3.22, "HISS": 4.01, "r²SCAN": 2.27}, "longest_move_of_an_atom_Å": {"HSE06": 0.22, "DD-r²SCAN": 0.22, "HISS": 0.33, "r²SCAN": 0.1}, "part_of_each_relaxation_energy_from_ions_beyond_the_cell_eV": 0.01, "states": [{"charge": -2, "net_spin_μB": 1, "structure_in_HSE06": "One N lies 0.47 Å from a 4-fold site of As, with 3 Ga at 1.91 Å. A 4-fold site of Ga is empty, 2.93 Å from the N.", "relaxation_energy_eV": {"HSE06": 0.15, "DD-r²SCAN": 0.14, "HISS": 0.24, "r²SCAN": 0.09}, "phonon_energy_meV": {"HSE06": 11, "DD-r²SCAN": 11, "HISS": 12, "r²SCAN": 12}, "Huang_Rhys_factor": {"HSE06": 12.0, "DD-r²SCAN": 11.0, "HISS": 19.0, "r²SCAN": 7.0}}, {"charge": -3, "net_spin_μB": 0, "structure_in_HSE06": "One N lies 0.48 Å from a 4-fold site of As, with 3 Ga at 1.91 Å. A 4-fold site of Ga is empty, 2.94 Å from the N.", "relaxation_energy_eV": {"HSE06": 0.24, "DD-r²SCAN": 0.24, "HISS": 0.37, "r²SCAN": 0.13}, "phonon_energy_meV": {"HSE06": 13, "DD-r²SCAN": 14, "HISS": 14, "r²SCAN": 13}, "Huang_Rhys_factor": {"HSE06": 18.0, "DD-r²SCAN": 17.0, "HISS": 26.0, "r²SCAN": 8.7}}], "electron_capture": {"reaction": "N_As–v_Ga(-2) + e⁻ → N_As–v_Ga(-3)", "centre": "repulsive", "energy_released_eV": {"HSE06": 0.67, "DD-r²SCAN": 0.65, "HISS": 0.83, "r²SCAN": 0.43}, "barrier_on_the_curves_eV": {"HSE06": 0.13, "DD-r²SCAN": 0.12, "HISS": 0.13, "r²SCAN": 0.14}, "Marcus's_barrier_eV": {"HSE06": 0.29, "DD-r²SCAN": 0.28, "HISS": 0.22, "r²SCAN": 0.23}, "emitted_light_eV": {"HSE06": 0.43, "DD-r²SCAN": 0.41, "HISS": 0.45, "r²SCAN": 0.31}, "its_width_at_0_K_eV": {"HSE06": 0.15, "DD-r²SCAN": 0.15, "HISS": 0.18, "r²SCAN": 0.11}, "absorbed_light_that_frees_the_carrier_eV": {"HSE06": 0.82, "DD-r²SCAN": 0.78, "HISS": 1.07, "r²SCAN": 0.52}, "doubts_on_the_cross_section": "The coupling is that of one of several orbitals of nearly the same energy, so the carrier's own may differ.", "direct_multiphonon_cross_section_at_300_K_cm²": {"HSE06": 9.9e-20, "DD-r²SCAN": 1.6e-19, "HISS": 1.2e-19, "r²SCAN": 7.9e-20}, "its_range_among_the_hybrids_in_decades": 0.2, "in_HSE06": {"coupling_eV_per_u½Å": 0.0014, "coupling_taken_at": "N_As–v_Ga(-3)", "Sommerfeld_factor_at_300_K": 0.064, "coefficient_at_300_K_cm³_per_s": 4.7e-12, "cross_section_cm²": {"150 K": 1.7e-21, "450 K": 5e-19}, "its_activation_energy_near_300_K_eV": 0.12}}, "hole_capture": {"reaction": "N_As–v_Ga(-3) + h⁺ → N_As–v_Ga(-2)", "centre": "attractive", "energy_released_eV": {"HSE06": 0.68, "DD-r²SCAN": 0.7, "HISS": 0.89, "r²SCAN": 0.53}, "barrier_rests_on_an_extended_curve_in": "HSE06, DD-r²SCAN, HISS and r²SCAN", "barrier_on_the_curves_eV": {"HSE06": "0.6 to 1.0, by where the extension begins", "DD-r²SCAN": "0.7 to 1.2, by where the extension begins", "HISS": "0.3 to 1.3, by where the extension begins", "r²SCAN": 0.69}, "Marcus's_barrier_eV": {"HSE06": 0.3, "DD-r²SCAN": 0.35, "HISS": 0.28, "r²SCAN": 0.4}, "emitted_light_eV": {"HSE06": 0.53, "DD-r²SCAN": 0.57, "HISS": 0.65, "r²SCAN": 0.43}, "its_width_at_0_K_eV": {"HSE06": 0.08, "DD-r²SCAN": 0.08, "r²SCAN": 0.08}, "absorbed_light_that_frees_the_carrier_eV": {"HSE06": 0.93, "DD-r²SCAN": 0.94, "HISS": 1.27, "r²SCAN": 0.65}, "doubts_on_the_cross_section": "An attractive centre often captures much faster through its hydrogen-like states.", "direct_multiphonon_cross_section_at_300_K_cm²": {"r²SCAN": 7.2e-20}, "in_HSE06": {"coupling_eV_per_u½Å": 0.023, "coupling_taken_at": "N_As–v_Ga(-2)", "Sommerfeld_factor_at_300_K": 13.0}}, "agreement_between_methods": {"the_level_lies": {"in the gap's upper half": "HSE06, DD-r²SCAN, HISS and r²SCAN"}, "the_electron's_capture_is": {"inverted": "HSE06, DD-r²SCAN, HISS and r²SCAN"}, "the_hole's_capture_is": {"inverted": "HSE06, DD-r²SCAN, HISS and r²SCAN"}, "range_of_λ_among_the_hybrids_as_percent_of_its_mean": 52}, "atoms_in_HSE06": {"orbital_that_takes_the_carrier": "By Löwdin's projections at x = 0.5 and one k-point, which can make like atoms differ, it has 35% on As3 (mostly p) and 11% on As2 (mostly p), and 17% on the half of the atoms that is furthest from the defect.", "bonds_and_near_distances_that_change_most_Å_from_-2_to_-3": ["As3–N1 4.379 → 4.192", "As1–As3 3.635 → 3.486", "As3–As2 3.614 → 3.511", "Ga5–As3 2.459 → 2.419", "Ga4–As2 2.455 → 2.419", "As4–Ga5 2.453 → 2.485", "As5–Ga6 2.454 → 2.485", "Ga7–As7 2.451 → 2.482", "Ga7–As6 2.453 → 2.482"], "shortest_distances_between_a_vacancy's_neighbours_Å": ["As–As 3.51 → 3.49 (4.01 in the perfect crystal)", "As–As 3.63 → 3.49 (4.01 in the perfect crystal)", "As–As 3.61 → 3.51 (4.01 in the perfect crystal)", "As–N 4.18 → 4.18 (4.01 in the perfect crystal)", "As–N 4.19 → 4.19 (4.01 in the perfect crystal)", "As–N 4.38 → 4.19 (4.01 in the perfect crystal)"], "columns": "atom | place at x = 0, in Å from the defect's middle | move to x = 1, in Å | moments at x = 0 and 1, in μB | Bader charges likewise", "nearest_atoms": ["N1 | 0.85 -0.84 -0.85 | 0.01 0.00 0.00 | 0.00 0.00 | -1.56 -1.56", "Ga1 | 1.78 0.51 -1.80 | 0.00 0.02 0.02 | 0.00 0.00 | 1.12 1.12", "Ga2 | 1.78 -1.80 0.52 | 0.00 0.02 0.02 | 0.00 0.00 | 1.12 1.12", "Ga3 | -0.52 -1.79 -1.79 | -0.01 0.01 0.01 | 0.00 0.00 | 1.12 1.12", "As1 | -2.06 2.12 -0.36 | -0.03 -0.03 -0.01 | 0.03 0.00 | -0.66 -0.64", "As2 | -2.05 -0.35 2.14 | -0.05 -0.03 -0.05 | 0.08 0.00 | -0.65 -0.64", "As3 | 0.47 2.23 2.25 | -0.09 -0.13 -0.16 | 0.46 0.00 | -0.58 -0.64", "Ga4 | -3.55 -1.87 0.92 | -0.04 -0.03 0.03 | 0.02 0.00 | 0.78 0.77", "Ga5 | 1.92 3.62 0.82 | -0.01 -0.02 0.12 | 0.03 0.00 | 0.79 0.77", "Ga6 | 1.93 0.83 3.64 | -0.04 0.11 -0.05 | 0.03 0.00 | 0.79 0.77", "Ga7 | -0.89 3.67 3.67 | 0.12 -0.07 -0.07 | 0.02 0.00 | 0.79 0.78", "As4 | 0.54 5.08 -0.59 | 0.03 -0.02 0.03 | 0.00 0.00 | -0.82 -0.83", "As5 | 0.55 -0.59 5.09 | 0.01 0.03 -0.04 | 0.00 0.00 | -0.82 -0.83", "As6 | -2.29 5.10 2.25 | 0.03 -0.03 0.01 | 0.00 0.00 | -0.83 -0.83", "As7 | -2.29 2.26 5.11 | 0.03 0.01 -0.04 | 0.00 0.00 | -0.83 -0.83"]}, "curves_in_HSE06": {"columns": "x | Q in u½Å | the cell's energy in eV above its own minimum, of N_As–v_Ga(-2) | of N_As–v_Ga(-3). Brackets mark a point that the curve leaves out, as one charge's electrons are changing their state there or before it, and a dash one that wasn't obtained.", "points": ["-3.61 | -11.95 | 2.587 | –", "-2.65 | -8.79 | 1.394 | (2.704)", "-1.78 | -5.91 | 0.615 | (1.686)", "-0.96 | -3.17 | 0.167 | 0.865", "0.00 | 0.00 | 0.000 | 0.230", "0.25 | 0.83 | 0.010 | 0.129", "0.50 | 1.66 | 0.037 | 0.057", "0.75 | 2.49 | 0.079 | 0.014", "1.00 | 3.32 | 0.132 | 0.000", "1.78 | 5.90 | (0.357) | 0.139", "2.62 | 8.69 | – | 0.598", "3.48 | 11.55 | – | 1.392", "4.42 | 14.65 | – | 2.572"]}, "host_crystal": {"primitive_cell_Å": ["2.8340 -2.8341 0.0000", "-2.8340 0.0000 -2.8340", "2.8340 2.8341 0.0000"], "supercell_matrix": [[3, 6, 3], [3, 0, 3], [3, 0, -3]], "nearest_image_Å": 17, "means_over_directions_in_r²SCAN": {"optical_permittivity": 11.67, "static_permittivity": 13.6, "mean_longitudinal_optical_phonon_meV": 36}, "masses_of_one_band_and_valley_in_HSE06": {"electron": {"density_of_states": 0.061, "harmonic_mean": 0.061}, "hole": {"density_of_states": 0.58, "harmonic_mean": 0.13}}}, "notes_on_the_results": {"notes_with_values_in_HSE06_unless_they_name_another_method": ["In HISS the range of the hole's barrier includes an extension from a point at which two orbitals seem to mix, which tends to be too high.", "In HISS the carrier changes its orbital on the defect between the minima. The curves keep to one orbital, so barriers beyond that change are less sure.", "In this host bonds that should be equal can come out slightly unequal. "]}, "run_times": ["HSE06 relaxation and search for lower electronic states in our DFT code, 3 runs (215 atoms): 42 to 94 s each on one H100.", "HSE06 in our DFT code: both charges' relaxations, the points of both curves, and the searches for lower electronic states (215 atoms): 403 s on one H100.", "HSE06 relaxation of the perfect supercell, and band edges in the primitive cell, in our DFT code (216 atoms): 14 s on one H200.", "HSE06 electron–phonon couplings with the band edges in our DFT code (215 atoms): 495 s on one H100.", "DD-r²SCAN in our DFT code: both charges' relaxations, the points of both curves, and the searches for lower electronic states (215 atoms): 558 s on one H100.", "DD-r²SCAN relaxation of the perfect supercell, and band edges in the primitive cell, in our DFT code (216 atoms): 17 s on one H100.", "HISS in our DFT code: both charges' relaxations, the points of both curves, and the searches for lower electronic states (215 atoms): 605 s on one H100.", "HISS relaxation of the perfect supercell, and band edges in the primitive cell, in our DFT code (216 atoms): 37 s on one H100.", "r²SCAN in our DFT code: both charges' relaxations, the points of both curves, and the searches for lower electronic states (215 atoms): 3,126 s on 32 vCPUs (Intel Xeon 6975P-C).", "r²SCAN relaxation of the perfect supercell, and band edges in the primitive cell, in our DFT code (216 atoms): 69 s on 32 vCPUs (AMD EPYC 9755)."]}